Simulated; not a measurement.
{"what": "The least recoil energy that knocks Br off a surface, as in sputtering and in the ion step of plasma atomic layer etching", "surface": "Si(111), with one H on each top Si atom, then modified (H replaced by Br: 1 in the cell, or 0.9 per nm²)", "kick": "It's given to the Br atom, along the outward normal.", "series": "Other records change the material, its ending, the modifier, its coverage, the kicked atoms or the angle.", "method": "Born–Oppenheimer molecular dynamics in plane-wave PAW DFT, with r²SCAN in VASP, a cutoff of 400 eV and no dipole correction. It has a shifted 2×2 mesh, Gaussian smearing of 0.08 eV, whose free energy it follows, and the PAW files Br, H and Si.", "search": "The kicked atoms are given one common velocity, and the rest start still, at 0 K. Velocity Verlet moves them on VASP's forces, with no thermostat and a time step that keeps each move under about 0.1 Å. As bonds stretch, the electrons are solved again from spin-polarised starts, and a lower state is taken. A trial near the threshold then goes back to about where that state became the lower. The energy that it still gains is added to the outward motion of the kicked atoms and their ligands. A trial ends once the leading atom has turned back, or has come clear, with whatever it carries, by 2.5 Å more than the covalent radii's sum and at least 4 Å, or by 0.8 Å less once it's over the whole slab and pulled by under 0.2 eV/Å. One that does neither in 1.6 ps or 700 steps, or that nears the slab's next image, counts as not leaving. One that is clear counts as leaving if it has energy to spare. That is its kinetic energy along the normal, less the binding that remains and the numerical drift of the total energy, of which a hot molecule, or one with atoms that weren't kicked, is charged only its rise's share. The binding comes from the slab and the fragment calculated apart, each neutral and as it stands. Kicks are tried until one that takes it off and one that doesn't lie within 6%. That assumes that a stronger kick never does less, which can fail where the atom runs into others or can take them with it. Where that seemed likely, a weaker kick was tried too.", "limits": "This is one site and one direction, and counts only the first flight. What leaves is taken to be neutral, and the electrons stay in their lowest state that was found. Their total spin is free to change, which a real flight may be too quick for, and would then cost more. There are no vibrations, which would spread the threshold, and no spin–orbit coupling, which would lower it for a heavy open-shell atom. It isn't the ion energy at which sputtering begins, since an ion passes on only part of its energy, and that has to be turned outwards.", "check_against_measurements": "Three thresholds in r²SCAN were checked against electron-beam damage. A threshold's largest part is the energy to free an atom, which was checked by 24 elements' cohesive energies, without zero-point or spin–orbit terms. In r²SCAN those are a mean of 0.36 eV (6%) off, and the differences between elements 0.51 eV (25%), of which 94% have the right sign. The three thresholds meet the marks that were set beforehand, but those differences miss theirs, of 20%, so a comparison between elemental solids is rough. Its bonds to other elements weren't checked.", "slab": "BrH₁₇Si₅₄, over 115 Å². The slab was cut from the bulk crystal, with 3 bilayers and an H-capped back. The lowest bilayer and its H are held. The modified layer is the lowest, in r²SCAN+rVV10 in our DFT code, of those that learned potentials proposed after 4,604 trial structures. A plasma leaves a layer that is less ordered, and often thicker. Its lattice is r²SCAN+rVV10's, from our DFT code. Its free atoms were relaxed in r²SCAN in VASP, to a largest force of 0.04 eV/Å.", "threshold_in_r²SCAN": {"eV": 4.63, "between_eV": [4.526, 4.775], "found": "where the spare energy vanishes, by interpolation", "the_Br_leaves_just_above_it_as": "Br", "ratio_to_the_frozen_removal_energy": 1.25}, "the_kicked_atoms": {"about": "In r²SCAN, before the kick. Bonds are judged by distance, up to 1.25 times the covalent radii's sum, but none is counted between a compound's cations, and only one for an H on a non-metal. Bader's charges scatter by about 0.1 e between like atoms, and divide a bond between the host's own atoms unreliably.", "kicked_mass_Da": 79.9, "depth_of_the_Br_under_the_highest_atom_Å": 0.0, "bonds_to_the_rest_Å": {"Br–Si": [2.26]}, "Bader_charges_e": {"the_kicked_Br": -0.67, "mean_of_the_atoms_that_hold_it": {"Si": 0.43}}, "the_slab's_gap_on_these_k_points_eV": 1.46}, "frozen_removal_energy": {"about": "The energy to take the kicked atoms far away with every atom frozen, theirs and the slab's, as single points on the r²SCAN structure. The slab and the free atoms are each neutral, and each the lowest that a few starting spins led to. The other methods start from r²SCAN's electronic states, and only rVV10 has long-range dispersion. Nothing relaxes, so it's more than a desorption energy.", "eV": {"r²SCAN": 3.69, "r²SCAN+rVV10": 3.82, "PBEsol": 3.89, "RPBE": 3.34, "HSE06": 3.63}, "the_methods": "agree that it costs energy", "spread_eV": 0.55, "spread_%_of_r²SCAN's": 14.8, "moments_in_r²SCAN_μB": {"free Br": 1, "the slab that is left": 1.0}}, "trials_in_r²SCAN": [{"kick_eV": 4.526, "outcome": "Br comes clear, but would fall back", "after_fs": 153, "steps_calculated": 70, "highest_rise_Å": 2.73, "kinetic_energy_along_the_normal_eV": 0.37, "binding_that_remains_eV": 0.45, "spare_eV": -0.14, "gained_by_changes_of_spin_state_eV": 0.01, "drift_of_the_total_energy_%_of_the_kick": 1.3}, {"kick_eV": 4.775, "outcome": "Br leaves", "after_fs": 139, "steps_calculated": 64, "highest_rise_Å": 2.82, "kinetic_energy_along_the_normal_eV": 0.67, "binding_that_remains_eV": 0.41, "spare_eV": 0.2, "gained_by_changes_of_spin_state_eV": 0.01, "drift_of_the_total_energy_%_of_the_kick": 1.2}, {"kick_eV": 5.467, "outcome": "Br leaves", "after_fs": 111, "steps_calculated": 51, "highest_rise_Å": 2.81, "kinetic_energy_along_the_normal_eV": 1.5, "binding_that_remains_eV": 0.4, "spare_eV": 1.04, "gained_by_changes_of_spin_state_eV": 0.01, "drift_of_the_total_energy_%_of_the_kick": 1.0}], "the_slowest_flight_that_left": {"about": "In r²SCAN, after the kick of 4.775 eV. The rise, the kinetic energy and the pull are along the normal, for the centre of mass of the kicked atoms with any ligands that hung on them, less any that have broken away. Their moment is that within the PAW spheres, which hold only part of it.", "columns": ["fs", "rise_Å", "kinetic_energy_eV", "the_cell's_potential_energy_eV", "pull_back_eV_per_Å", "moment_μB"], "rows": [[16.19, 0.53, 3.93, 0.79, 2.25, 0.0], [33.79, 1.03, 2.81, 1.75, 2.15, 0.0], [55.79, 1.54, 1.79, 2.73, 1.8, 0.0], [82.19, 2.02, 1.05, 3.56, 1.23, 0.0], [115.19, 2.5, 0.75, 3.86, 0.35, 0.4]], "hardest_pull_eV_per_Å": 2.28, "at_a_rise_of_Å": 0.73, "as_Br_comes_clear": {"angle_from_the_normal_deg": 0, "kinetic_energy_of_its_sideways_motion_eV": 0.0, "kinetic_energy_of_the_slab_eV": 0.37, "largest_move_of_an_atom_of_the_slab_Å": 0.28}}, "least_energy_of_a_particle_that_could_give_the_kick": {"about": "By the kinematics of one elastic head-on collision, from the r²SCAN threshold. They hold only for one direct hit from behind the atom, as by an electron that has crossed a thin foil, and aren't thresholds for a plasma's ions.", "an_ion_eV": {"He": 25.5, "Ne": 7.19, "Ar": 5.21, "Kr": 4.63, "Xe": 4.92}, "an_electron_keV": 147.0}, "tests_of_the_method": {"The frozen removal energy in r²SCAN on a Γ-centred 3×3 mesh": {"eV": 3.69, "difference_eV": 0.0, "difference_%": 0.0}}, "structure": {"about": "In Å, with atoms counted from 0.", "cell": [[11.531, 0.0, 0.0], [-5.766, 9.986, 0.0], [0.0, 0.0, 24.7]], "symbols": ["Si", "Si", "Si", "Si", "Si", "Si", "Si", "Si", "Si", "Si", "Si", "Si", "Si", "Si", "Si", "Si", "Si", "Si", "H", "H", "H", "H", "H", "H", "H", "H", "H", "Si", "Si", "Si", "Si", "Si", "Si", "Si", "Si", "Si", "Si", "Si", "Si", "Si", "Si", "Si", "Si", "Si", "Si", "Si", "Si", "Si", "Si", "Si", "Si", "Si", "Si", "Si", "Si", "Si", "Si", "Si", "Si", "Si", "Si", "Si", "Si", "H", "H", "H", "H", "H", "H", "H", "Br", "H"], "positions": [[1.922, 7.767, 3.496], [5.766, 1.11, 3.496], [3.844, 4.438, 3.496], [5.766, 7.767, 3.496], [9.609, 1.11, 3.496], [7.687, 4.438, 3.496], [-1.922, 7.767, 3.496], [1.922, 1.11, 3.496], [0.0, 4.438, 3.496], [0.0, 6.658, 4.28], [3.844, 0.0, 4.28], [1.922, 3.329, 4.28], [3.844, 6.658, 4.28], [7.687, 0.0, 4.28], [5.766, 3.329, 4.28], [-3.844, 6.658, 4.28], [0.0, 0.0, 4.28], [-1.922, 3.329, 4.28], [1.922, 7.767, 2.0], [5.766, 1.11, 2.0], [3.844, 4.438, 2.0], [5.766, 7.767, 2.0], [9.609, 1.11, 2.0], [7.687, 4.438, 2.0], [-1.922, 7.767, 2.0], [1.922, 1.11, 2.0], [0.0, 4.438, 2.0], [3.84, 6.66, 6.628], [7.687, -0.001, 6.628], [5.763, 3.329, 6.629], [-3.844, 6.66, 6.629], [-5.766, 9.988, 6.63], [-1.921, 3.329, 6.629], [0.002, 6.66, 6.628], [3.843, 0.002, 6.63], [1.921, 3.33, 6.63], [1.921, 5.548, 7.418], [-0.001, 8.878, 7.418], [3.843, 2.22, 7.418], [5.764, 5.55, 7.409], [3.844, 8.878, 7.418], [7.687, 2.219, 7.41], [-1.922, 5.55, 7.409], [-3.844, 8.878, 7.418], [0.0, 2.22, 7.418], [5.753, 5.557, 9.762], [3.843, 8.879, 9.769], [7.686, 2.208, 9.762], [-1.911, 5.557, 9.762], [-3.845, 8.878, 9.77], [-0.001, 2.221, 9.77], [1.921, 5.55, 9.769], [-0.001, 8.879, 9.769], [3.843, 2.221, 9.77], [3.841, 4.438, 10.537], [1.921, 7.769, 10.532], [5.762, 1.111, 10.537], [7.686, 4.44, 10.476], [5.765, 7.772, 10.537], [9.611, 1.111, 10.537], [0.001, 4.438, 10.537], [-1.923, 7.772, 10.536], [1.921, 1.112, 10.532], [3.84, 4.445, 12.031], [1.921, 1.112, 12.027], [9.606, 1.108, 12.031], [0.002, 4.445, 12.031], [1.921, 7.769, 12.027], [5.76, 7.769, 12.031], [-1.918, 7.769, 12.031], [7.686, 4.441, 12.733], [5.767, 1.107, 12.031]], "held_atoms": [0, 1, 2, 3, 4, 5, 6, 7, 8, 9, 10, 11, 12, 13, 14, 15, 16, 17, 18, 19, 20, 21, 22, 23, 24, 25, 26], "kicked_atoms": [70], "direction_of_the_kick": [0, 0, 1], "moves_of_over_0.2_Å_by_the_end_of_the_trial_at_4.775_eV": {"Si 39": [0.02, -0.01, 0.24], "Si 41": [0.0, 0.02, 0.24], "Si 42": [-0.02, -0.01, 0.24], "Si 45": [-0.02, 0.01, 0.28], "Si 47": [0.0, -0.02, 0.28], "Si 48": [0.03, 0.01, 0.28], "Si 57": [0.01, 0.0, 0.27], "H 63": [-0.16, -0.09, 0.12], "H 65": [0.15, -0.1, 0.12], "H 66": [0.16, -0.08, 0.11], "H 68": [0.0, 0.17, 0.12], "H 69": [0.02, 0.18, 0.11], "Br 70": [0.0, 0.0, 2.82], "H 71": [-0.15, -0.1, 0.11]}}, "run_times": ["r²SCAN relaxation in VASP (72 atoms): 152 s on 32 vCPUs (Intel Xeon).", "single point in VASP (r²SCAN), 7 runs (71 to 72 atoms): 88 to 323 s each on 32 vCPUs (AMD EPYC, Intel Xeon).", "single points of a free atom or molecule in VASP, in several spin states (r²SCAN) (1 atoms): 54 s on 16 vCPUs (AMD EPYC).", "a leg of a r²SCAN trajectory in VASP, 3 runs (72 atoms): 3,255 to 3,939 s each on 32 vCPUs (AMD EPYC).", "single points in VASP (r²SCAN, r²SCAN+rVV10, PBEsol, RPBE), 2 runs (71 to 72 atoms): 179 to 364 s each on 32 vCPUs (AMD EPYC).", "single points of a free atom or molecule in VASP, in several spin states (r²SCAN, r²SCAN+rVV10, PBEsol, RPBE) (1 atoms): 83 s on 16 vCPUs (AMD EPYC).", "r²SCAN single point in VASP, with Bader's charges by critic2 (72 atoms): 109 s on 32 vCPUs (Intel Xeon).", "single points in VASP (r²SCAN, HSE06), 2 runs (71 to 72 atoms): 426 to 1,263 s each on 32 vCPUs (AMD EPYC, Intel Xeon).", "single points of a free atom or molecule in VASP, in several spin states (r²SCAN, HSE06) (1 atoms): 62 s on 16 vCPUs (Intel Xeon)."]}